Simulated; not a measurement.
{"property": "XPS core-level shifts at a defect", "host": "monoclinic HfO₂", "formula": "HfO2", "space_group": "P2_1/c", "defect": "S on a site of O next to an interstitial Cu", "symbol": "S_O–Cu_i(-1)", "charge": -1, "series": ["Core-level shifts of Cu in monoclinic HfO₂", "Core-level shifts of S in monoclinic HfO₂", "Core-level shifts of the host's atoms around a guest on a site of O next to an interstitial Cu in monoclinic HfO₂"], "method": "Every value is calculated by DFT, and not measured, in the plane-wave PAW program VASP 6.6.1. The cell has 144 sites, on a lattice from r²SCAN in our DFT code, with one mean-value k-point, a cutoff of 410 eV, a finer grid for the density than usual and the PAW files Cu, Hf_sv_GW, O and S_GW. The start is the lowest state of this charge in an earlier search of many sites, shapes and spins, in r²SCAN and HSE06. Its relaxation is in the meta-GGA r²SCAN, as a closed shell. That state's bonds, charges and core levels are used to choose at most three atoms, within 5.5 Å of the defect. On that structure, r²SCAN, the screened hybrid HSE06 and the GGA PBEsol give each one's binding energy as the difference of two total energies (ΔSCF), without and with a whole core hole. Its electron leaves the cell, the valence electrons relax, and the atoms and the other core electrons are held. The hole has no spin, and there is no spin–orbit coupling. Such an energy holds a constant of the PAW file, so only its shift is given, from a reference in the same supercell. Our own code aligns each cell with the perfect one by its far atoms' core levels, and takes out the potential of a charged defect's images, as Kumagai and Oba's point charges (Phys. Rev. B 89, 195205) in the crystal's calculated static permittivity. Bader charges are from critic2, with the smooth valence density summed in the whole density's basins, so they can differ from all-electron ones. The warm-ups start from neutral atoms' density, which in a charged cell draws a harmless warning from VASP's mixer (BRMIX).", "definitions": "A positive shift is to a higher binding energy. It's that between two peaks of one sample, with one Fermi level, in the limit of few defects. A defect that moves the Fermi level also moves all the peaks together, which isn't counted. A charged defect's own potential is counted, with no screening by free carriers or by a nearby defect of the other sign. The initial-state part is from the Kohn–Sham core level in the ground state, and the screening part is the rest, which is negative where the electrons screen the hole better than at the reference. The final state is the one that an SCF with a closed shell reached, and there are no satellites, widths or intensities. Few atoms lie beside a dilute defect, so a shift doesn't show that its peak could be seen. A small v is a vacancy.", "lab_check": "This method missed its lab check, whose mark was a mean miss of 25%. On 36 shifts of a host's atom with one or two known bonds changed, r²SCAN's mean miss was 0.63 eV, or 56% of the measured shifts' mean size (59% in HSE06 and 52% in PBEsol). Of the 34 that were measured at 0.3 eV or more, it gave 33 the right sign and 1 almost no shift, but it gave the smaller shift of Si–H in silicon the wrong sign. All are lines of O, C, Si, Ge or As, so no metal's line was checked, and none was measured at a lone defect in a bulk crystal. They are of the same bond at a surface, at an interface or in a film, where its strain, screening and charge differ. Our shift was too large in 13 of the 14 where our defect was charged (mostly O–H), and too small in 15 of the 22 where it was neutral. On 6 shifts between two forms of a guest, mostly in heavily doped or implanted samples, r²SCAN's mean miss was 2.55 eV (89%), with every sign right. Most of that miss is from two shifts in SiO₂ between forms of opposite charge, which it made about 2.5 times too large.", "known_error": "In our tests in r²SCAN, a cell about twice as large moved 35 shifts at 16 charged defects by a mean 0.02 eV (1.5% of their mean size) and at most 0.08, and 12 shifts at 6 neutral ones by a mean 0.04 eV (6%) and at most 0.15, at a deep defect in silicon. A cutoff of 600 eV with harder PAW files for the light elements moved 20 shifts by a mean 0.01 eV (0.7%). Like atoms' core levels in the perfect cells differ by up to 0.04 eV, and mostly by under 0.01, so a shift of under 0.1 eV means little. Searching 61 defects again, with three times the random moves, found a lower state at 7 of their 183 stable charges (4%).", "notes": ["A list of an atom's neighbours stops at twelve or fourteen, and may skip mere contacts, so more atoms can lie within its range of lengths.", "In our tests on a few gas molecules, the frozen core of this PAW file for S made S 2p shifts about 6% larger than all-electron ΔSCF's in PySCF.", "In our tests on a few gas molecules, this PAW file for Hf, with its frozen core, made Hf 4f shifts from the HfO₂ molecule's line about 0.3 eV (19%) larger than all-electron ΔSCF's in PySCF."], "lines": [{"line": "Cu 2p", "atom": "Cu1", "which": "the defect's own Cu", "neighbours_in_r²SCAN": "3 O at 1.97 to 2.42 Å, 1 S at 2.49 Å and 5 Hf at 2.63 to 2.84 Å", "Bader_charge_in_r²SCAN_e": -0.09, "against": "the line of Cu_Hf(-3) in the same crystal", "shift_eV": {"r²SCAN": 2.66, "HSE06": 2.63, "PBEsol": 2.48}, "agreement_between_methods": "The three methods agree on the sign. They span 0.18 eV, or 7% of their mean size.", "parts_in_r²SCAN_eV": {"initial_state": 3.36, "screening": -0.7}, "alignment_and_images_included_in_r²SCAN_eV": 0.65, "reference_sites_in_r²SCAN": [{"neighbours": "4 O at 1.96 to 2.48 Å", "Bader_charge_e": 0.78}], "shift_in_r²SCAN_in_a_cell_of_288_sites_eV": 2.65}, {"line": "S 2p", "atom": "S2", "which": "the defect's own S", "neighbours_in_r²SCAN": "4 Hf at 2.38 to 2.69 Å, 1 Cu at 2.49 Å and 7 O at 2.57 to 3.00 Å", "Bader_charge_in_r²SCAN_e": -1.09, "against": "the line of S_O(0) in the same crystal", "shift_eV": {"r²SCAN": -0.23, "HSE06": -0.23, "PBEsol": -0.2}, "agreement_between_methods": "The three methods agree on the sign. They span 0.03 eV, or 14% of their mean size.", "parts_in_r²SCAN_eV": {"initial_state": 0.01, "screening": -0.24}, "alignment_and_images_included_in_r²SCAN_eV": -0.07, "reference_sites_in_r²SCAN": [{"neighbours": "5 Hf at 2.37 to 3.18 Å and 8 O at 2.68 to 3.00 Å", "Bader_charge_e": -1.12}], "shift_in_r²SCAN_in_a_cell_of_288_sites_eV": -0.24}, {"line": "Hf 4f", "atom": "Hf5", "which": "the Hf whose bonds the defect changes most, or one of several such, which is on or near a site of its own, 2.2 Å from the nearest part of the defect", "neighbours_in_r²SCAN": "6 O at 2.13 to 2.36 Å, 1 S at 2.38 Å and 1 Cu at 2.65 Å", "Bader_charge_in_r²SCAN_e": 2.38, "against": "the line of Hf in the perfect crystal", "shift_eV": {"r²SCAN": -1.41, "HSE06": -1.54, "PBEsol": -1.24}, "agreement_between_methods": "The three methods agree on the sign. They span 0.30 eV, or 21% of their mean size.", "parts_in_r²SCAN_eV": {"initial_state": -0.8, "screening": -0.61}, "alignment_and_images_included_in_r²SCAN_eV": 0.01, "reference_sites_in_r²SCAN": [{"neighbours": "7 O at 2.04 to 2.25 Å", "Bader_charge_e": 2.66}], "shift_in_r²SCAN_in_a_cell_of_288_sites_eV": -1.43}], "structure_in_r²SCAN": {"shape": "One Cu lies between the sites, with 3 O at 1.97 to 2.42 Å, 1 S at 2.49 Å and 5 Hf at 2.63 to 2.84 Å. One S lies between the sites, with 4 Hf at 2.38 to 2.69 Å, 1 Cu at 2.49 Å and 7 O at 2.57 to 3.00 Å. A 3-fold site of O is empty, 1.46 Å from the Cu and 1.07 Å from the S. Those two atoms are 2.49 Å apart. The empty site of O is of kind 2 of 2, which has 3 Hf at 2.04 to 2.14 Å in the perfect crystal.", "largest_force_eV_per_Å": 0.03, "triplet_above_the_closed_shell_at_this_structure_and_k_point_eV": 1.37, "nearest_and_most_shifted_atoms": {"columns": "atom, x, y and z (Å from the defect's middle), Bader charge (e), and initial-state shift (eV; Cu 2p, Hf 4f, O 1s and S 2p) from its own site in the perfect crystal, or for one of the defect's own atoms from its reference", "rows": ["Cu1 0.565 0.932 -0.728 -0.09 +3.36", "S2 -0.572 -0.878 0.540 -1.09 +0.01", "O3 -0.580 2.528 -0.760 -1.30 +0.48", "Hf4 0.754 0.587 2.147 +2.57 +0.03", "Hf5 1.331 -1.609 -0.687 +2.38 -0.80", "Hf6 -1.968 1.077 -0.030 +2.50 -0.18", "O7 2.297 2.147 -1.755 -1.36 -0.09", "O8 1.800 2.198 0.922 -1.37 +0.03", "O9 -0.984 1.720 1.759 -1.31 -0.06", "O10 -0.535 -0.681 3.101 -1.27 -0.25", "O11 2.345 -0.525 1.151 -1.36 -0.15", "O12 -3.029 -0.461 1.179 -1.33 -0.24", "O13 -0.362 -2.964 -1.039 -1.29 -0.51", "Hf14 1.633 0.563 -3.122 +2.54 -0.34", "Hf15 -2.085 -1.929 2.503 +2.62 -0.09", "O16 0.550 -1.114 -2.608 -1.30 -0.16", "Hf17 3.322 0.983 -0.108 +2.59 -0.31", "Hf18 -4.460 0.599 2.166 +2.64 -0.41", "O19 -5.180 -0.062 0.177 -1.30 -0.33", "Hf20 3.857 -1.996 -2.771 +2.64 -0.42"]}, "references": {"Cu_Hf(-3)": "One Cu lies 0.73 Å from a 7-fold site of Hf, with 4 O at 1.96 to 2.48 Å.", "S_O(0)": "One S lies 0.70 Å from a 3-fold site of O, with 4 Hf at 2.37 to 3.05 Å and 8 O at 2.68 to 3.00 Å. The site of O that holds S is of kind 2 of 2, which has 3 Hf at 2.04 to 2.14 Å in the perfect crystal."}, "primitive_cell_Å": ["5.1136 0.0000 -0.0068", "0.0000 5.1816 0.0000", "-0.8647 0.0000 5.2237"], "supercell_matrix": [[-1, 2, -1], [1, 2, 1], [2, -1, -1]], "nearest_image_Å": 12.4}, "run_times": ["r²SCAN relaxation in VASP, with core levels and a triplet's single point, 3 runs (144 to 145 atoms): 1,755 to 3,014 s each on 16 vCPUs (AMD EPYC, Intel Xeon).", "r²SCAN relaxation of the perfect cell in VASP, with core levels (144 atoms): 401 s on 16 vCPUs (AMD EPYC).", "r²SCAN single point in VASP, and its Bader charges in critic2, 4 runs (144 to 145 atoms): 358 to 543 s each on 16 vCPUs (AMD EPYC).", "r²SCAN single points without a core hole and with each, in VASP, from a semilocal warm-up, 5 runs (144 to 145 atoms): 450 to 1,333 s each on 16 vCPUs (AMD EPYC).", "HSE06 single point without a core hole, in VASP, from a semilocal warm-up, 4 runs (144 to 145 atoms): 1,545 to 1,947 s each on 16 vCPUs (AMD EPYC).", "HSE06 single point with a core hole, in VASP, from a semilocal warm-up, 8 runs (144 to 145 atoms): 1,078 to 2,816 s each on 16 vCPUs (AMD EPYC, Intel Xeon).", "PBEsol single points without a core hole and with each, in VASP, from a semilocal warm-up, 5 runs (144 to 145 atoms): 258 to 819 s each on 16 vCPUs (AMD EPYC).", "PBEsol single point without a core hole, in VASP, from a semilocal warm-up (144 atoms): 178 s on 16 vCPUs (AMD EPYC).", "r²SCAN relaxation in VASP, with core levels and a triplet's single point, 3 runs (288 to 289 atoms): 1,708 to 16,598 s each on 32 vCPUs (AMD EPYC, Intel Xeon).", "r²SCAN relaxation of the perfect cell in VASP, with core levels (288 atoms): 727 s on 32 vCPUs (Intel Xeon).", "r²SCAN single points without a core hole and with each, in VASP, from a semilocal warm-up, 5 runs (288 to 289 atoms): 994 to 2,433 s each on 32 vCPUs (AMD EPYC, Intel Xeon)."]}